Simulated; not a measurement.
{"formula": "Hf3Cu4Si4", "space_group": "Immm", "property": "band gap", "method": {"name": "HSE06, without phonons or spin–orbit coupling", "program": "dft", "known_error": "In our tests HSE06 closed several narrow gaps, of up to 0.3 eV, and an optical one of 0.75 eV. A zero can also be false where the real crystal has a lower symmetry."}, "values": {"band_gap_eV": 0.0}, "structure": {"cell": {"a": 3.896, "b": 6.33, "c": 12.944}, "sites": [["Hf", "2a", 0, 0, 0], ["Hf", "4j", 0.5, 0, 0.3758], ["Cu", "8l", 0, 0.3069, 0.3297], ["Si", "4h", 0, 0.1919, 0.5], ["Si", "4i", 0, 0, 0.2155]], "relaxed_in": "r²SCAN", "starting_structure": "a calculated one from the Materials Project"}, "ground_state": {"method": "r²SCAN", "program": "dft", "energy_above_hull_meV_per_atom": 2, "band_gap_eV": 0.0, "band_gap_with_spin_orbit_eV": 0.0, "magnetic_order": "none"}, "run_times": {"this_property": ["HSE06 single point with band energies (11 atoms, 135 k-points, bands at 9 k-points): 3.9 min on 16 vCPUs (AMD EPYC)."]}}